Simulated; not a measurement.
{"formula": "CsAcGeO4", "space_group": "P2_1/m", "property": "electric field gradients and quadrupole couplings", "method": {"name": "r²SCAN", "program": "dft", "known_error": "In our tests on 74 crystals, 83 quadrupole couplings of various elements lay typically 10% from the measured ones, and within 25% four times in five, though small ones can be far off."}, "notes": ["The gradients are for atoms at rest. Vzz is the tensor's principal value of largest size. A coupling is the size of eQVzz/h, for the isotope's tabulated quadrupole moment Q (Stone, IAEA, INDC(NDS)-0833, 2021). A site's number counts its element's sites in the structure's order.", "We haven't compared a gradient at Ac with measurement, so the known error doesn't cover it.", "The values leave out spin–orbit coupling.", "The remaining notes are on the crystal's structure and ground state.", "The gap in r²SCAN is typically 20 to 30% too narrow, by our tests."], "caution": "Some of these results are doubtful; see the notes after them.", "values": {"sites": {"Cs": {"Vzz_1e21_V_per_m2": 5.0, "asymmetry": 0.5, "isotope": "133Cs", "quadrupole_coupling_size_MHz": 0.415, "highest_NQR_line_MHz": 0.087}, "Ac": {"Vzz_1e21_V_per_m2": 22.7, "asymmetry": 0.98}, "Ge": {"Vzz_1e21_V_per_m2": -4.72, "asymmetry": 0.18, "isotope": "73Ge", "quadrupole_coupling_size_MHz": 22.3, "highest_NQR_line_MHz": 3.72}, "O1": {"Vzz_1e21_V_per_m2": 9.2, "asymmetry": 0.04, "Vzz_axis": "towards a neighbouring Ge", "isotope": "17O", "quadrupole_coupling_size_MHz": 5.69, "highest_NQR_line_MHz": 1.71}, "O2": {"Vzz_1e21_V_per_m2": 7.2, "asymmetry": 0.33, "Vzz_axis": "towards a neighbouring Ge", "isotope": "17O", "quadrupole_coupling_size_MHz": 4.46, "highest_NQR_line_MHz": 1.31}, "O3": {"Vzz_1e21_V_per_m2": 7.62, "asymmetry": 0.04, "Vzz_axis": "towards a neighbouring Ge", "isotope": "17O", "quadrupole_coupling_size_MHz": 4.72, "highest_NQR_line_MHz": 1.41}}}, "structure": {"cell": {"a": 6.216, "b": 5.932, "c": 8.124, "beta": 105.91}, "sites": [["Cs", "2e", 0.2093, 0.25, 0.4316], ["Ac", "2e", 0.2673, 0.25, 0.9457], ["Ge", "2e", 0.7341, 0.25, 0.8348], ["O", "2e", 0.9095, 0.25, 0.6996], ["O", "2e", 0.9126, 0.25, 0.047], ["O", "4f", 0.4496, 0.5185, 0.1816]], "relaxed_in": "r²SCAN", "starting_structure": "a calculated one from the Alexandria database"}, "ground_state": {"method": "r²SCAN", "program": "dft", "energy_above_hull_meV_per_atom": 34, "magnetic_order": "none"}, "notes_on_the_results": {"notes": ["By Löwdin's projections, O1's p orbital along the axis of Vzz holds 1.52 electrons, and the two across it 1.73 each on average; O2's p orbital along the axis of Vzz holds 1.54 electrons, and the two across it 1.72 each on average; O3's p orbital along the axis of Vzz holds 1.54 electrons, and the two across it 1.71 each on average. These counts move charge from anions to cations, so they compare only between sites with like neighbours, and to about 0.03 electron. In our tests such counts followed large changes of a gradient, but not always those of about 10%.", "Where the asymmetry is near 1, Vzz's sign and axis say little."]}, "run_times": {"this_property": ["r²SCAN single point with electric field gradients (14 atoms, 150 k-points): 20 s on 16 vCPUs (Intel Xeon).", "r²SCAN single point (14 atoms, 150 k-points): 23 s on 16 vCPUs (Intel Xeon).", "Together these used 11 vCPU-minutes."]}}